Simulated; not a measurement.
{"formula": "Ca2FeAlO5", "space_group": "Ima2", "property": "phonon spectrum", "method": {"name": "harmonic phonons by finite displacements in r²SCAN+U", "program": "The DFT code for the forces and phonopy 4.13 for the interpolation, with our own scripts for the force constants and sums", "known_error": "In our tests of r²SCAN on magnetic insulators, mostly with a U, the highest optical frequency at Γ, without any longitudinal shift, was typically 1% from the measured one and at worst 35% (17 crystals), and the entropy, which lacks the spins' part, up to 22% too low (4)."}, "notes": ["The force constants are from frozen waves at 5 distinct wavevectors, on a superlattice that is at least 10 Å across.", "The LO–TO splitting is from Born charges and ε∞ found by perturbation theory with PBEsol+U, on the crystal as relaxed in PBEsol+U, with a U of 3.5 eV on Fe, so the longitudinal modes and the highest frequency are less sure than the rest.", "The optical frequencies at Γ are without the shift of the longitudinal modes.", "The sums over the modes are given whether or not the crystal survives to each temperature, and leave out anharmonicity, thermal expansion and the spins' part.", "An instability between the calculated wavevectors could be missed, as could a weak one to a uniform strain.", "The Debye temperature is that of a Debye spectrum with the same mean frequency, and can lie far from the usual one, which rests on the sound waves.", "The dispersion's lines are in the reciprocal axes of the conventional cell, and run from Γ up to the wave that doubles the primitive cell. A point with * is interpolated, which is least sure for the lowest branches, and can make a real mode imaginary. At ζ = 0 the longitudinal modes have their shift for that direction.", "Wavevectors q are in the reciprocal axes of the conventional cell. After ≡ comes the shortest equivalent one.", "The remaining notes are on the crystal's structure and ground state.", "In our tests on oxides, the gap in r²SCAN with a U missed measured ones by 0.5 eV on average, and was about as often too wide as too narrow.", "r²SCAN+U can choose the wrong magnetic order, or give one to a crystal that really has none."], "values": {"has_imaginary_modes": false, "highest_frequency_cm-1": 886, "optical_frequencies_at_gamma_cm-1": [74, 131, 138, 146, 149, 165, 175, 179, 183, 192, 202, 204, 206, 214, 218, 228, 233, 258, 267, 273, 276, 282, 287, 306, 313, 315, 317, 330, 354, 370, 372, 382, 395, 402, 415, 444, 463, 484, 491, 493, 508, 566, 583, 625, 698, 714, 720, 757, 783, 798, 805], "highest_longitudinal_frequency_at_gamma_cm-1": 878, "frequencies_at_zone_boundary_cm-1": {"q = (0, 0, 1) ≡ (1, 0, 0)": [72, 77, 88, 122, 123, 132, 138, 144, 153, 158, 165, 165, 174, 186, 217, 220, 222, 223, 239, 246, 247, 255, 275, 276, 281, 284, 292, 316, 337, 340, 345, 364, 374, 381, 384, 392, 407, 448, 463, 469, 485, 495, 503, 513, 567, 583, 628, 682, 714, 756, 760, 781, 784, 886], "q = (0, 1/2, 1/2)": [75, 80, 130, 135, 142, 149, 157, 166, 169, 171, 171, 184, 196, 209, 211, 223, 228, 233, 242, 250, 269, 278, 281, 287, 305, 306, 325, 328, 333, 336, 340, 342, 351, 361, 362, 368, 403, 413, 421, 456, 485, 506, 572, 577, 593, 595, 649, 653, 730, 748, 778, 779, 787, 811], "q = (1/2, 0, 1/2)": [76, 76, 122, 122, 143, 143, 156, 156, 170, 170, 185, 185, 201, 201, 218, 218, 231, 231, 244, 244, 277, 277, 288, 288, 300, 300, 313, 313, 329, 329, 338, 338, 354, 354, 394, 394, 415, 415, 448, 448, 476, 476, 555, 555, 564, 564, 678, 678, 739, 739, 779, 779, 812, 812], "q = (1/2, 1/2, 0)": [96, 99, 109, 109, 129, 130, 137, 144, 164, 172, 175, 182, 194, 201, 203, 210, 212, 220, 235, 238, 246, 255, 266, 282, 294, 300, 303, 309, 314, 318, 340, 348, 368, 386, 393, 397, 408, 439, 441, 473, 478, 486, 531, 538, 538, 582, 688, 706, 714, 746, 777, 787, 808, 818]}, "dispersion_cm-1": {"(ζ, 0, 0)": {"ζ = 0": [0, 0, 0, 74, 131, 138, 146, 149, 165, 175, 180, 183, 192, 204, 204, 206, 214, 218, 233, 233, 258, 267, 276, 282, 287, 306, 308, 315, 317, 330, 340, 354, 372, 382, 395, 397, 415, 444, 463, 469, 484, 491, 494, 510, 566, 583, 625, 698, 714, 720, 757, 783, 805, 878], "ζ = 1/2*": [48, 52, 76, 85, 127, 134, 143, 149, 152, 163, 169, 182, 186, 190, 211, 214, 223, 224, 241, 244, 256, 257, 274, 275, 283, 285, 299, 316, 331, 332, 350, 359, 373, 380, 390, 394, 410, 446, 463, 468, 484, 494, 497, 511, 567, 583, 627, 688, 714, 739, 757, 783, 797, 882], "ζ = 1": [72, 77, 88, 122, 123, 132, 138, 144, 153, 158, 165, 165, 174, 186, 217, 220, 222, 223, 239, 246, 247, 255, 275, 276, 281, 284, 292, 316, 337, 340, 345, 364, 374, 381, 384, 392, 407, 448, 463, 469, 485, 495, 503, 513, 567, 583, 628, 682, 714, 756, 760, 781, 784, 886]}, "(0, ζ, 0)": {"ζ = 0": [0, 0, 0, 74, 131, 138, 146, 149, 165, 176, 179, 183, 193, 202, 204, 206, 214, 218, 228, 233, 258, 267, 273, 282, 287, 296, 306, 313, 315, 330, 354, 365, 370, 372, 395, 402, 415, 444, 445, 467, 484, 491, 493, 508, 571, 583, 680, 698, 714, 746, 783, 792, 798, 805], "ζ = 1/2*": [94, 101, 109, 109, 129, 132, 133, 146, 162, 163, 180, 186, 194, 202, 206, 209, 214, 221, 234, 234, 244, 261, 266, 286, 290, 294, 305, 310, 314, 318, 341, 348, 366, 389, 392, 398, 407, 434, 451, 467, 479, 487, 532, 538, 538, 582, 693, 697, 714, 756, 782, 786, 791, 826], "ζ = 1": [72, 77, 88, 122, 123, 132, 138, 144, 153, 158, 165, 165, 174, 186, 217, 220, 222, 223, 239, 246, 247, 255, 275, 276, 281, 284, 292, 316, 337, 340, 345, 364, 374, 381, 384, 392, 407, 448, 463, 469, 485, 495, 503, 513, 567, 583, 628, 682, 714, 756, 760, 781, 784, 886]}, "(0, 0, ζ)": {"ζ = 0": [0, 0, 0, 74, 138, 146, 149, 153, 175, 176, 179, 183, 192, 202, 204, 206, 218, 228, 233, 237, 258, 269, 273, 276, 287, 299, 313, 315, 317, 330, 339, 370, 372, 382, 383, 395, 402, 415, 463, 466, 484, 493, 497, 508, 566, 625, 647, 698, 720, 757, 759, 792, 798, 805], "ζ = 1/2*": [72, 79, 116, 131, 139, 146, 156, 157, 163, 173, 179, 191, 196, 205, 214, 226, 230, 236, 239, 247, 272, 282, 283, 292, 295, 305, 309, 321, 322, 322, 337, 348, 348, 372, 373, 404, 405, 433, 435, 453, 470, 481, 552, 559, 561, 565, 679, 679, 725, 761, 780, 780, 788, 825], "ζ = 1": [72, 77, 88, 122, 123, 132, 138, 144, 153, 158, 165, 165, 174, 186, 217, 220, 222, 223, 239, 246, 247, 255, 275, 276, 281, 284, 292, 316, 337, 340, 345, 364, 374, 381, 384, 392, 407, 448, 463, 469, 485, 495, 503, 513, 567, 583, 628, 682, 714, 756, 760, 781, 784, 886]}}, "density_of_states": {"bin_width_cm-1": 50, "percent_of_modes": [0, 4, 8, 13, 11, 11, 10, 8, 6, 5, 4, 4, 1, 3, 3, 6, 2, 0]}, "mean_frequency_cm-1": 361, "mean_frequency_by_element_cm-1": {"Ca": 211, "Fe": 259, "Al": 477, "O": 419}, "debye_temperature_of_the_mean_frequency_K": 693, "widest_gap_cm-1": 8, "branch_groups": [{"branches": 48, "range_cm-1": [0, 706], "kinetic_energy_percent": {"O": 53, "Ca": 25, "Fe": 12}}, {"branches": 6, "range_cm-1": [714, 886], "kinetic_energy_percent": {"O": 74, "Al": 25}}], "zero_point_energy_meV_per_atom": 67.2, "vibrational_free_energy_meV_per_atom": {"50 K": 67, "100 K": 66, "200 K": 58, "298 K": 42, "600 K": -42, "1000 K": -209}, "vibrational_entropy_J_per_K_mol_atoms": {"50 K": 0.8, "100 K": 4.0, "200 K": 11.9, "298 K": 18.7, "600 K": 33.7, "1000 K": 45.8}, "isochoric_heat_capacity_J_per_K_mol_atoms": {"50 K": 2.2, "100 K": 7.6, "200 K": 15.2, "298 K": 19.1, "600 K": 23.1, "1000 K": 24.2}, "isochoric_specific_heat_at_298_K_J_per_g_K": 0.706, "mean_on_site_force_constant_N_per_m": {"Ca": 125, "Fe": 277, "Al": 440, "O": 205}, "rms_displacement_along_one_axis_at_298_K_Å": {"Ca": 0.086, "Fe": 0.072, "Al": 0.064, "O": 0.086}, "rms_displacement_along_one_axis_at_0_K_Å": {"Ca": 0.049, "Fe": 0.04, "Al": 0.043, "O": 0.058}, "rms_displacement_by_axis_at_298_K_Å": {"Ca": {"a": 0.075, "b": 0.079, "c": 0.1}, "Fe": {"a": 0.095, "b": 0.057, "c": 0.058}, "Al": {"a": 0.06, "b": 0.065, "c": 0.067}, "O": {"a": 0.084, "b": 0.08, "c": 0.093}}}, "measured": ["Measured: standard entropy 18.1 J/(K·mol of atoms) (298 K).", "Measured: standard entropy 326 J/(mol K) for Ca4Al2Fe2O10, or 18.1 J/(K·mol of atoms) (298 K).", "Measured: standard entropy 326 J/(mol K) for Ca4Al2Fe2O10 (298 K)."], "structure": {"cell": {"a": 14.342, "b": 5.625, "c": 5.359}, "sites": [["Ca", "8c", 0.1095, 0.0306, 0], ["Fe", "4a", 0, 0, 0.4899], ["Al", "4b", 0.25, 0.5757, 0.0312], ["O", "4b", 0.25, 0.6495, 0.3596], ["O", "8c", 0.0149, 0.7462, 0.2416], ["O", "8c", 0.1463, 0.0724, 0.4633]], "relaxed_in": "r²SCAN+U (U = 2.5 eV on Fe)", "starting_structure": "a calculated one from the Materials Project"}, "ground_state": {"method": "r²SCAN+U", "program": "dft", "energy_above_hull_meV_per_atom": 0, "magnetic_order": "antiferromagnetic"}, "notes_on_the_results": {"notes": ["The zone's boundary is listed only where a wave doubles the cell. The softest mode there has 53% of its kinetic energy on Ca, 28% on Fe and 18% on O, and moves the atoms mostly along c. Ca moves furthest.", "The forces are those of its calculated antiferromagnetic order at 0 K."]}, "run_times": {"this_property": ["r²SCAN+U single point, 131 runs (spin-polarised): from 16 s (18 atoms, 128 k-points) to 59 s (36 atoms, 64 k-points) on 16 vCPUs (AMD EPYC), summing to 90 min.", "PBEsol+U single point, 2 runs (18 atoms, spin-polarised): 13 s (48 k-points) and 65 s (200 k-points) on 4 vCPUs.", "PBEsol+U relaxation (18 atoms, 48 k-points, spin-polarised, 5 steps): 46 s on 4 vCPUs (Intel Xeon Platinum 8259CL).", "PBEsol+U single point with band energies, 3 runs (18 atoms, 200 k-points, spin-polarised): from 40 s (bands at 44 k-points) to 1.9 min (bands at 90 k-points) on 4 vCPUs, summing to 3.6 min.", "PBEsol+U DFPT permittivity and Born charges with their ground state (18 atoms, 75 k-points, further k-points of its own for the field's response, spin-polarised): 82 s on 16 vCPUs (AMD EPYC).", "phonopy, phonon spectrum and thermal properties from given force constants (18 atoms): 8 s on 4 vCPUs (AMD EPYC).", "phonopy, phonon density of states from given force constants (18 atoms): 4 s on 4 vCPUs (AMD EPYC).", "phonopy, phonon dispersion from given force constants (18 atoms): 1 s on 4 vCPUs (AMD EPYC).", "Together these used 25 vCPU-hours."]}}